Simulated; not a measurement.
{"material": "amorphous Ge₁₀Sb₅Se₆₆Te₁₉", "family": "selector and phase-change alloys", "design": {"base": "Se", "second": "Te", "second_percent": 19, "third": "Sb", "third_percent": 5, "fourth": "Ge", "fourth_percent": 10}, "nominal_atomic_percent": {"Ge": 10.0, "Sb": 5.0, "Se": 66.0, "Te": 19.0}, "method": "One cell of this glass, which learned potentials quenched from the melt and DFT then relaxed. One cell's values scatter about the glass's. The melts were cooled under a load, which was chosen to bring six trial glasses near their measured densities. So fast a quench leaves more disorder than a real glass has, and the composition may really crystallise or unmix. VASP then calculated the cells in r²SCAN+rVV10 at one k-point, without spin. A cell counts as relaxed if no force is over 0.15 eV/Å. A learned potential proposes how the ions follow a strain or a field, and directions in which it slides are pinned. That can leave one cell's modulus a fifth too high. The moduli are Voigt's averages, an upper bound. Neighbours are counted within 0.4 Å of the sum of their covalent radii but not across four-membered rings, and their means are over the atoms. The mean bond length averages each kind of bond's median. The formation energy is from the elements' crystals and molecules, whose runs had their own cutoff and k-meshes, with no correction. The electrons' responses are plain r²SCAN's. The spectrum is of independent electrons on a finer mesh, with the empty bands raised by HSE06's shift. Tauc's line is fitted where α is 100,000 to 400,000 per cm. The index is at 1550 nm, from that spectrum alone. The index leaves out the defects' absorption, below the Tauc gap or under 0.25 eV in r²SCAN. A nearly gapless cell's index can be a fifth from the others'.", "check_against_measurements": {"summary": "Against measurements on chalcogenide films and glasses, this method's mean error, and its root-mean-square error in a change, were: density 3% low and 4% (32 cases, and 1 with no value); Young's modulus 14% low and 20% (32 cases); index 7% high and 11% (18 cases); dielectric constant κ 4% high and 24% (8 cases, and 2 with no value); Tauc gap 22% low and 29% (27 cases). Over amorphous materials of all sorts, they were 1% high and 2% for 50 bond lengths, and 1% high and 13% for 53 coordination numbers. Between like materials the Tauc gap did no better than predicting no change. There were too few cases to judge dielectric constant κ. No formation energy or thermal conductivity was compared.", "properties": {"density": {"bar": "met", "least_change_taken_as_resolved": "10%"}, "Young's modulus": {"bar": "missed, with an error in a change of 20%, against a bar of 13% and 44% for predicting no change", "least_change_taken_as_resolved": "22%"}, "refractive index": {"bar": "missed, with an error in a change of 11%, against a bar of 3.5% and 22% for predicting no change", "least_change_taken_as_resolved": "13%"}, "mean bond length": {"bar": "missed, with an error in a change of 2.7% among films, against a bar of 2% and 22% for predicting no change", "least_change_taken_as_resolved": "4%"}, "mean coordination number": {"bar": "missed, with an error in a change of 13% (15% among films), against a bar of 10% and 69% for predicting no change", "least_change_taken_as_resolved": "17%"}}, "failed": {"Tauc gap, between like materials": "an error in a change of 29%, against a bar of 9% and 24% for predicting no change"}}, "atoms_in_the_cell": {"Ge": 10, "Sb": 6, "Se": 67, "Te": 19}, "density_g_per_cm3": 4.718, "youngs_modulus_gpa": 15.98, "mean_coordination": 2.255, "mean_bond_length_angstrom": 2.489, "formation_energy_ev_per_atom": -0.043, "bulk_modulus_gpa": 12.057, "shear_modulus_gpa": 6.247, "failures": [], "structure_from_the_learned_potential": {"cubic_cell_side_angstrom": 14.804, "positions_angstrom": {"Ge": [[12.92, 12.881, 8.035], [14.201, 13.916, 10.628], [2.884, 12.796, 3.664], [10.187, 11.032, 6.549], [0.518, 10.767, 12.088], [7.024, 3.62, 5.514], [2.887, 6.249, 5.856], [2.812, 9.771, 5.447], [12.954, 8.193, 11.872], [10.097, 3.733, 7.387]], "Sb": [[10.818, 5.117, 11.666], [4.022, 13.186, 8.442], [9.904, 8.657, 3.418], [13.26, 3.582, 13.869], [3.811, 8.238, 8.677], [9.133, 2.945, 2.564]], "Se": [[2.009, 4.021, 13.134], [2.521, 6.038, 8.179], [6.03, 6.948, 12.251], [6.558, 3.032, 3.26], [8.376, 2.889, 0.013], [6.022, 12.742, 10.022], [10.085, 11.59, 4.201], [9.443, 0.333, 2.744], [6.921, 4.777, 14.766], [12.51, 8.348, 3.415], [2.81, 10.666, 11.481], [13.383, 5.273, 7.299], [9.116, 12.732, 7.84], [12.475, 10.739, 7.141], [5.015, 3.354, 6.839], [9.508, 9.152, 0.85], [9.429, 13.797, 12.781], [1.572, 13.923, 5.276], [13.089, 12.14, 3.678], [12.354, 14.404, 6.268], [8.993, 9.086, 6.883], [14.513, 5.947, 1.109], [10.185, 11.435, 0.645], [2.904, 8.315, 11.156], [3.289, 6.572, 14.611], [5.461, 14.42, 6.654], [11.896, 13.528, 10.097], [0.379, 9.421, 14.063], [0.01, 4.523, 5.639], [14.677, 14.756, 1.219], [4.831, 2.082, 14.597], [13.742, 1.446, 2.702], [12.174, 2.751, 1.457], [0.361, 12.734, 8.801], [7.925, 10.08, 12.379], [0.17, 13.04, 12.703], [13.375, 4.661, 10.986], [8.815, 2.183, 6.127], [10.885, 7.623, 10.935], [1.119, 4.122, 1.708], [13.79, 9.941, 10.493], [3.808, 14.481, 2.251], [6.02, 2.018, 9.467], [1.736, 11.302, 2.238], [14.728, 1.429, 10.632], [12.948, 1.705, 7.096], [11.42, 2.313, 8.777], [6.0, 1.027, 12.849], [11.406, 5.406, 14.137], [2.796, 4.45, 10.932], [3.716, 4.213, 4.975], [11.259, 5.505, 6.276], [9.214, 6.271, 2.315], [8.645, 4.963, 8.822], [3.43, 0.486, 9.878], [3.593, 8.65, 0.92], [14.582, 6.44, 11.942], [11.889, 1.769, 12.511], [0.829, 6.545, 4.734], [7.011, 12.218, 2.21], [7.127, 6.72, 3.355], [4.393, 11.497, 4.987], [8.06, 6.295, 13.351], [12.847, 9.111, 14.099], [6.007, 10.365, 13.674], [2.053, 9.861, 7.71], [4.397, 7.964, 5.276]], "Te": [[3.461, 0.869, 5.732], [11.015, 11.752, 13.033], [12.531, 5.864, 2.746], [2.494, 1.585, 13.746], [6.118, 8.915, 1.035], [10.602, 0.601, 14.449], [13.04, 12.699, 1.278], [3.669, 13.222, 14.777], [5.344, 4.241, 10.899], [7.636, 6.146, 5.804], [7.221, 11.04, 8.425], [0.493, 10.302, 4.223], [8.24, 2.934, 10.341], [7.078, 8.597, 10.458], [1.475, 1.46, 8.572], [6.87, 14.675, 2.837], [6.29, 13.451, 13.835], [3.493, 5.056, 1.841], [7.497, 11.003, 4.39]]}}, "structure_relaxed_by_dft": {"cubic_cell_side_angstrom": 14.78, "positions_angstrom": {"Ge": [[12.683, 12.887, 8.003], [14.003, 14.104, 10.523], [2.848, 12.748, 3.435], [10.049, 10.909, 6.625], [0.355, 11.045, 12.041], [6.972, 3.575, 5.49], [2.937, 6.215, 6.084], [2.518, 9.693, 5.119], [12.943, 8.266, 11.931], [10.143, 3.775, 7.257]], "Sb": [[10.869, 5.113, 11.779], [3.91, 13.015, 8.419], [9.825, 8.662, 3.522], [13.335, 3.628, 13.948], [3.659, 9.009, 8.422], [9.201, 2.874, 2.636]], "Se": [[2.026, 3.997, 13.026], [3.482, 6.411, 8.364], [6.111, 6.656, 12.167], [6.574, 3.007, 3.225], [8.517, 2.872, 0.07], [5.817, 12.315, 10.032], [10.029, 11.649, 4.326], [9.501, 0.261, 2.739], [7.054, 4.777, 0.13], [12.457, 8.264, 3.91], [2.65, 11.117, 11.403], [12.613, 6.28, 7.562], [8.868, 12.528, 7.921], [12.314, 10.67, 7.274], [5.058, 3.108, 6.9], [9.627, 9.14, 0.897], [9.443, 13.874, 12.919], [1.48, 13.754, 5.081], [13.636, 11.732, 3.884], [11.987, 14.254, 6.153], [8.978, 8.886, 6.797], [14.535, 6.111, 1.246], [10.202, 11.436, 0.777], [2.79, 8.825, 10.855], [3.54, 6.36, 14.528], [5.389, 14.07, 6.51], [11.688, 13.678, 10.025], [0.423, 9.581, 13.933], [14.465, 4.969, 7.061], [14.72, 14.678, 1.408], [4.776, 2.091, 14.613], [13.911, 1.513, 2.853], [12.286, 2.742, 1.63], [0.168, 12.854, 8.718], [7.956, 9.81, 12.045], [14.72, 13.3, 12.657], [13.476, 4.74, 11.156], [8.859, 2.198, 6.026], [10.89, 7.609, 11.007], [1.117, 4.24, 1.772], [13.599, 10.096, 10.525], [3.858, 14.5, 2.192], [6.355, 1.717, 9.491], [1.993, 11.328, 1.706], [14.716, 1.599, 10.473], [12.956, 1.58, 6.606], [11.819, 2.528, 8.416], [5.971, 1.127, 12.84], [11.434, 5.418, 14.261], [3.009, 4.431, 10.898], [3.522, 4.031, 5.338], [10.999, 5.621, 5.988], [9.33, 6.223, 2.588], [8.764, 4.816, 8.88], [3.499, 0.417, 9.793], [3.755, 8.508, 0.703], [14.648, 6.6, 12.029], [12.038, 1.767, 12.612], [0.694, 6.168, 5.282], [6.987, 12.196, 2.072], [7.089, 6.702, 3.342], [4.204, 11.337, 4.825], [8.114, 6.273, 13.426], [12.891, 9.159, 14.166], [6.216, 10.282, 13.481], [1.41, 9.655, 7.196], [3.98, 7.87, 4.734]], "Te": [[3.437, 0.633, 5.626], [10.953, 11.786, 13.127], [12.679, 5.862, 3.035], [2.462, 1.572, 13.653], [6.272, 8.876, 0.895], [10.706, 0.622, 14.615], [13.026, 12.739, 1.659], [3.644, 13.272, 14.611], [5.537, 3.978, 10.903], [7.188, 6.154, 5.823], [7.035, 10.734, 8.327], [0.548, 9.8, 3.209], [8.508, 2.7, 10.344], [7.02, 8.179, 10.227], [1.555, 1.433, 8.488], [6.896, 14.671, 2.695], [6.245, 13.468, 13.721], [3.517, 5.01, 1.919], [7.473, 11.079, 4.293]]}}, "run_times": ["melt and quench on a learned NEP in LAMMPS, and an anneal on PET-MAD-S 1.6, 6 runs (98 to 102 atoms): 767 to 1,001 s each on 4 vCPUs (AMD EPYC).", "r²SCAN+rVV10 relaxation in VASP, 6 runs (98 to 102 atoms): 813 to 3,786 s each on 16 vCPUs (AMD EPYC, Intel Xeon).", "r²SCAN response to a field in VASP, 2 runs (98 to 102 atoms): 1,034 to 3,024 s each on 16 vCPUs (AMD EPYC, Intel Xeon).", "r²SCAN+rVV10 force constants in VASP, 2 runs (98 to 102 atoms): 548 to 923 s each on 16 vCPUs (AMD EPYC).", "r²SCAN+rVV10 elastic constants in VASP, 6 runs (98 to 102 atoms): 1,072 to 2,216 s each on 16 vCPUs (AMD EPYC).", "HSE06 levels in VASP, 4 runs (98 to 102 atoms): 208 to 247 s each on 16 vCPUs (AMD EPYC).", "r²SCAN optical spectrum in VASP, 4 runs (98 to 102 atoms): 692 to 980 s each on 16 vCPUs (AMD EPYC).", "r²SCAN response to a field in VASP, with no result, 2 runs: 80 to 128 s each on 16 vCPUs (AMD EPYC, Intel Xeon)."]}